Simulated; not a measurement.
{"formula": "Na6MnS4", "space_group": "P6_3mc", "property": "a calculation that gave no result", "of": {"calculation": "magnetocrystalline anisotropy", "settings": {"functional": "r2SCAN", "self-consistent": false}}, "method": {"name": "magnetocrystalline anisotropy, for the crystal as relaxed in r²SCAN", "program": "dft"}, "notes": ["The remaining notes are on the crystal's structure and ground state.", "r²SCAN can choose the wrong magnetic order, or give one to a crystal that really has none."], "caution": "The crystal's structure or ground state is in some doubt; see the notes after the results.", "structure": {"cell": {"a": 8.956, "c": 6.919}, "sites": [["Na", "6c", 0.1464, 0.8536, 0], ["Na", "6c", 0.4679, 0.5321, 0.3312], ["Mn", "2b", "1/3", "2/3", 0.7137], ["S", "2b", "1/3", "2/3", 0.0617], ["S", "6c", 0.1862, 0.8138, 0.6049]], "relaxed_in": "r²SCAN", "starting_structure": "a measured one from the Crystallography Open Database"}, "ground_state": {"method": "r²SCAN", "program": "dft", "energy_above_hull_meV_per_atom": 0, "magnetic_order": "antiferromagnetic"}, "notes_on_the_results": {"notes": ["The anisotropy is not settled, since the spins' response to spin–orbit coupling comes out unstable. An unstable response may be the method's fault, or the calculated collinear order may be no minimum.", "The remaining notes are on the crystal's structure and ground state.", "Learned potentials relaxed some other structures of this formula and put them higher, and DFT didn't calculate them, so one may still be lower.", "Without a U, the gap in r²SCAN of a compound with moments on an open d shell can be several times too narrow."]}, "run_times": {"this_calculation": ["r²SCAN single point with force-theorem magnetic anisotropy, stopped by an error, 3 runs (44 atoms, 16 k-points, spin-polarised): 8.7 to 9.1 min each on 16 vCPUs (AMD EPYC), summing to 27 min."]}}